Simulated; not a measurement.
{"formula": "C17H18O3S", "space_group": "P-1", "property": "spin–orbit splittings at the band edges", "method": {"name": "r²SCAN with spin–orbit coupling", "program": "dft", "known_error": "In our tests on 11 semiconductors with no atom heavier than tellurium, r²SCAN's split-off energies were typically 5% under the measured ones (in Carrier and Wei, arXiv:cond-mat/0403409), while its gaps are usually too narrow, and its spin splittings have had only one test against measurement (Sakano et al., arXiv:1205.3005)."}, "notes": ["The bands, and so the gap, were made self-consistent with spin–orbit coupling, with no atom moved.", "The crystal has an inversion, which with time reversal keeps every level twofold, so no band's spins are split.", "Coordinates of k are in the reciprocal axes of the conventional cell.", "The remaining notes are on the crystal's structure and ground state.", "In a crystal of molecules, the gap in r²SCAN+rVV10 was typically 35 to 45% narrower than by G₀W₀ in our tests."], "values": {"r²SCAN_gap_without_the_coupling_eV": 3.67, "r²SCAN_gap_with_the_coupling_eV": 3.67, "valence_top_at": "near k = (0.25, −0.5, 0.17)", "conduction_bottom_at": "zone-boundary point k = (0.5, 0, −0.5)", "valence_spin_splitting_meV": 0, "valence_spin_splitting_coefficient_α_eV_Å": 0, "conduction_spin_splitting_meV": 0, "conduction_spin_splitting_coefficient_α_eV_Å": 0}, "structure": {"cell": {"a": 9.588, "b": 9.707, "c": 9.861, "alpha": 110.57, "beta": 105.67, "gamma": 112.33}, "sites": [["C", "2i", 0.0144, 0.2279, 0.1166], ["C", "2i", 0.0961, 0.8854, 0.7323], ["C", "2i", 0.1141, 0.4144, 0.8511], ["C", "2i", 0.121, 0.0037, 0.6779], ["C", "2i", 0.1513, 0.7706, 0.6878], ["C", "2i", 0.1933, 0.5251, 0.0197], ["C", "2i", 0.2041, 0.0095, 0.5831], ["C", "2i", 0.2068, 0.4297, 0.7644], ["C", "2i", 0.236, 0.7783, 0.5929], ["C", "2i", 0.2627, 0.8975, 0.5408], ["C", "2i", 0.3086, 0.6644, 0.5583], ["C", "2i", 0.3657, 0.6521, 0.1036], ["C", "2i", 0.3609, 0.1166, 0.2739], ["C", "2i", 0.3785, 0.5589, 0.8498], ["C", "2i", 0.4219, 0.0797, 0.1489], ["C", "2i", 0.4592, 0.6687, 0.0185], ["C", "2i", 0.4804, 0.7414, 0.7034], ["H", "2i", -0.0202, 0.3148, 0.7857], ["H", "2i", 0.0714, 0.1952, 0.0382], ["H", "2i", 0.1025, 0.7821, 0.9538], ["H", "2i", 0.1043, 0.3591, 0.2216], ["H", "2i", 0.0766, 0.0912, 0.7137], ["H", "2i", 0.1224, 0.5118, 0.0878], ["H", "2i", 0.1331, 0.6778, 0.7286], ["H", "2i", 0.1474, 0.3418, 0.6335], ["H", "2i", 0.2261, 0.1044, 0.5444], ["H", "2i", 0.2197, 0.539, 0.5397], ["H", "2i", 0.247, 0.1229, 0.244], ["H", "2i", 0.3284, 0.9007, 0.4672], ["H", "2i", 0.3495, 0.0618, 0.0321], ["H", "2i", 0.3839, 0.0711, 0.3586], ["H", "2i", 0.4202, 0.6184, 0.4227], ["H", "2i", 0.4274, 0.7355, 0.2354], ["H", "2i", 0.4053, 0.2362, 0.9163], ["H", "2i", 0.4825, 0.0053, 0.1434], ["O", "2i", 0.0218, 0.896, 0.8316], ["O", "2i", 0.3263, 0.639, 0.4153], ["O", "2i", 0.4163, 0.4185, 0.5896], ["S", "2i", 0.492, 0.4135, 0.2507]], "relaxed_in": "r²SCAN+rVV10", "starting_structure": "a measured one from the Crystallography Open Database"}, "ground_state": {"method": "r²SCAN+rVV10", "program": "dft", "energy_above_hull_meV_per_atom": 217, "magnetic_order": "none"}, "notes_on_the_results": {"notes": ["Without the coupling, neither edge is a threefold level that lies clear of the other bands, so no split-off energy is given.", "The remaining notes are on the crystal's structure and ground state.", "Its volume ends 6% smaller than in the measured structure from which it began. The calculation leaves out thermal and zero-point expansion."]}, "run_times": {"this_property": ["r²SCAN single point, 2 runs (78 atoms): 11 s (3×3×3 k-mesh) and 23 s (4×4×4 k-mesh) on 16 vCPUs (AMD EPYC).", "r²SCAN single point with band energies, 2 runs (78 atoms, 3×3×3 k-mesh): 27 s (bands at 37 k-points) and 35 s (bands at 81 k-points) on 16 vCPUs (AMD EPYC).", "r²SCAN+SOC single point with band energies (78 atoms, 3×3×3 k-mesh, with a search for the band edges over many further k-points): 41 s on 16 vCPUs (AMD EPYC).", "Together these used 37 vCPU-minutes."]}}